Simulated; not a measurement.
{"formula": "NaFeNbS3", "space_group": "P2_1/m", "property": "band gap", "method": {"name": "HSE06, without phonons or spin–orbit coupling", "program": "dft", "known_error": "In our tests on 44 magnetic insulators of 3d metals, HSE06 missed the measured gap, mostly an edge of absorption, by 0.7 eV on average, and was usually too wide."}, "notes": ["Whether the gap is direct is judged in the zone of the magnetic cell, which is twice as large as the crystal's primitive cell and folds its bands.", "HSE06 can open a false gap in a magnetic chalcogenide, pnictide or intermetallic compound of V, Cr, Fe, Co or Ni that is really a metal, or make a real gap far too wide: in one of our tests three times the measured one.", "The remaining notes are on the crystal's structure and ground state.", "r²SCAN's large moments can open a gap in a chalcogenide or pnictide of Fe, Co or Ni that is really a metal, as FeSe is, though a real gap may also be over twice as wide.", "r²SCAN can choose the wrong magnetic order, or give one to a crystal that really has none.", "r²SCAN puts the magnetic metals Cr, Fe and Co too low in energy beside many of their compounds, so this crystal's energy above the hull may be too high."], "caution": "The crystal's structure or ground state is in some doubt; see the notes after the results.", "structure": {"cell": {"a": 7.493, "b": 3.498, "c": 9.1, "beta": 110.64}, "sites": [["Na", "2e", 0.2409, 0.25, 0.2215], ["Fe", "2e", 0.4164, 0.25, 0.8962], ["Nb", "2e", 0.7986, 0.25, 0.3228], ["S", "2e", 0.4217, 0.25, 0.6496], ["S", "2e", 0.7532, 0.25, 0.0387], ["S", "2e", 0.9396, 0.25, 0.6295]], "relaxed_in": "r²SCAN", "starting_structure": "a calculated one from the Open Quantum Materials Database"}, "values": {"band_gap_eV": 0.82, "gap_type": "indirect", "least_direct_gap_eV": 0.98}, "ground_state": {"method": "r²SCAN", "program": "dft", "energy_above_hull_meV_per_atom": 29, "band_gap_eV": 0.34, "magnetic_order": "antiferromagnetic", "kind_of_order_is_decided_in_this_method": false}, "notes_on_the_results": {"notes": ["The remaining notes are on the crystal's structure and ground state.", "The magnetic order is undecided, since the lowest states are too close to rank with confidence.", "The gap depends on the order: in r²SCAN and on the same k-points, another state, with a net moment of 2.0 μB per formula unit, has no gap."]}, "run_times": {"this_property": ["HSE06 single point with band energies (24 atoms, 18 k-points, bands at 9 k-points, spin-polarised): 1.9 min on 16 vCPUs (Intel Xeon).", "PBEsol+U single point (24 atoms, 10 k-points, spin-polarised): 18 s on 4 vCPUs (Intel Xeon).", "HSE06 single point (24 atoms, 18 k-points, spin-polarised): 51 s on 16 vCPUs (Intel Xeon).", "Together these used 45 vCPU-minutes."]}}